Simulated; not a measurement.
{"formula": "Mg6Rh5Au", "space_group": "Cmmm", "property": "orbital make-up of the electronic states", "method": {"name": "r²SCAN, with Löwdin's projections of the states", "program": "our DFT code", "known_error": "In our tests on 61 crystals, our DFT code and VASP agreed within 0.05 eV on a centre and 1 point on a share nine times in ten, but another choice of orbitals often changes a share by 10 to 60% of itself, and typically moves a centre by 0.1 eV, or by 0.3 for an early metal's d and 0.7 for a metal's p."}, "notes": ["Our DFT code projects the states on free atoms' orbitals, made orthogonal by Löwdin's method, and our own script averages over energy, so counts and shares are approximate.", "A shell's centre is the mean energy of the middle 80% of its filled states, over all its element's atoms, and its marks are the means around their 10% and 90% points. Its count includes its share of the bonds, so a formally empty shell has one too.", "Energies are from the Fermi level, and states are counted down to −12 eV. A shell may have gaps between its marks, so its centre is a mean and needn't be a level. Weight in a distant band can pull a mark far out, and the centre too.", "Densities of states are of both spins, and are converged to about 5%, except beside narrow peaks and in dips. Those at the Fermi level are averaged over about 0.1 eV, so beside a steep edge they take in its tail.", "The rest of the states lies in shells that aren't named, such as most elements' outer s, or in no orbital, as between the atoms. Most metals' empty p shells aren't projected on, so their neighbours' counts and shares take in part of that weight.", "These states are calculated without spin–orbit coupling, which would split Au 5d."], "structure": {"cell": {"a": 4.392, "b": 13.17, "c": 6.249}, "sites": [["Mg", "4k", 0, 0, 0.2403], ["Mg", "8n", 0, 0.3297, 0.2457], ["Rh", "2b", 0.5, 0, 0], ["Rh", "4i", 0, 0.1656, 0], ["Rh", "4j", 0, 0.1646, 0.5], ["Au", "2c", 0.5, 0, 0.5]], "relaxed_in": "r²SCAN", "starting_structure": "a calculated one from the Alexandria database"}, "values": {"filled_shells": {"Rh 4d": {"electrons_per_atom": 8.9, "centre_eV": -1.74, "lower_mark_eV": -3.2, "upper_mark_eV": -0.6}, "Au 5d": {"electrons_per_atom": 9.8, "centre_eV": -5.14, "lower_mark_eV": -5.5, "upper_mark_eV": -3.5}}, "states_at_the_fermi_level_per_eV_per_atom": 0.4, "mean_states_per_eV_per_atom_in_ranges_from_the_fermi_level": {"−1.5 to 0 eV": 1.29, "−0.3 to 0 eV": 0.48, "0 to 0.3 eV": 0.34, "0 to 1.5 eV": 0.26}, "shares_at_the_fermi_level_percent": {"Rh 4d": 61, "Au 5d": 2, "the rest": 37}, "states_at_the_fermi_level_per_eV_per_atom_of_its_element": {"Rh 4d": 0.58, "Au 5d": 0.094}}, "ground_state": {"method": "r²SCAN", "program": "our DFT code", "energy_above_hull_meV_per_atom": 0, "magnetic_order": "none"}, "notes_on_the_results": {"notes": ["Within 1.5 eV of the Fermi level the density of states, per eV and atom and averaged over about 0.1 eV, is highest (2.00) at −1.05 eV. It stays above half of that from −1.83 to −0.48 eV, which reaches beyond those 1.5 eV. Within 1.5 eV of the Fermi level it is lowest (0.18) at +0.80 eV."]}, "run_times": {"this_property": ["Our DFT code, r²SCAN single point with density of states (12 atoms, 486 k-points, 2,816-point k-mesh for the density of states): 40 s on 16 vCPUs (AMD EPYC)."]}}